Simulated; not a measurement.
{"formula": "Sr2Ca2Cu3GaO9", "space_group": "Ima2", "property": "relaxed structure and formation energy", "method": {"name": "r²SCAN", "program": "dft", "known_error": "On oxides and halides in our tests, it missed measured formation enthalpies by 0.07 eV per atom and volumes by 1% on average. Its competing phases and elements may have used any of our builds. Put on one zero, their energies agreed within 0.13 meV per atom in nine of ten, but about one magnetic run in fifty ended in another state."}, "notes": ["A learned potential took the relaxation's first steps, and DFT finished it. No distortion of lower symmetry was looked for, except any that an order of spins or orbitals brings, so the crystal may be unstable against one.", "The hull is built from a list of measured and predicted phases of these elements, in the same method. Most of those were relaxed by a learned potential and then loosely by DFT, which in a few left the potential's cell as it was.", "In our tests the cohesive energies of 22 transition metals missed by 0.4 eV per atom on average, and a compound carries its elements' errors in proportion.", "The states at the Fermi level are averaged over about 0.1 eV.", "A label such as Cu1 counts that element's sites, in the structure's order.", "Our list of phases has no other structure of this formula, so none was compared.", "The relaxed crystal is itself among the listed phases, one from the Materials Project.", "Without a U, r²SCAN can turn an insulating oxide or halide with moments into a metal.", "r²SCAN can give a metal moments that are too large, or that the real one lacks, and can choose the wrong order."], "caution": "Some of these results are doubtful; see the notes after them.", "values": {"formation_energy_eV_per_atom": -2.106, "energy_above_hull_meV_per_atom": 15, "cohesive_energy_eV_per_atom": 4.92, "band_gap_eV": 0.0, "states_at_fermi_level_per_eV_per_atom": 0.16, "unenhanced_sommerfeld_coefficient_mJ_per_K2_per_mol_of_atoms": 0.39, "density_g_per_cm3": 5.17, "volume_Å3_per_atom": 12.47, "magnetic_order": "antiferromagnetic", "kind_of_order_is_decided_in_this_method": false, "net_moment_μB_per_formula_unit": 0.0, "dimensions_of_bonding": 3, "is_polar": true, "nearest_neighbours_Å": {"Ga–O": 1.84, "Cu–O": 1.9, "Ca–O": 2.39, "Sr–O": 2.45}, "neighbours": {"Sr": "9 O at 2.45 to 3.01 Å", "Ca": "8 O at 2.39 to 2.52 Å [CaO₈ cube]", "Cu1": "4 O at 1.90 Å [CuO₄ square]", "Cu2": "5 O (2 at 1.90, 2 at 1.91 and 1 at 2.38 Å) [CuO₅ square pyramid]", "Ga": "4 O (2 at 1.84 and 2 at 1.89 Å) [GaO₄, with angles of 102, 103, 108 and 137°]", "O1": "2 Ga at 1.89 Å (121° apart) and 2 Sr at 2.45 Å", "O2": "2 Cu at 1.90 Å (179° apart) and 4 Ca (2 at 2.49 and 2 at 2.52 Å)", "O3 and O4": "2 Cu at 1.90 to 1.91 Å (168 to 172° apart), 2 Ca at 2.39 to 2.43 Å and 2 Sr at 2.71 to 2.73 Å", "O5": "1 Ga at 1.84 Å, 1 Cu at 2.38 Å and 4 Sr at 2.51 to 3.01 Å"}, "shortest_distances_of_other_pairs_Å": {"Ca–Cu": 3.13, "Sr–Cu": 3.18, "Ca–Ca": 3.28, "Ga–Ga": 3.29, "Cu–Cu": 3.29, "Sr–Ga": 3.32, "Sr–Ca": 3.44, "Sr–Sr": 3.7}, "lowest_mixture_of_other_formulas": [{"formula": "Ca2CuO3", "space_group": "Immm", "share_of_atoms": 0.335, "formation_energy_eV_per_atom": -2.418, "structure_is_from": "the Materials Project"}, {"formula": "Sr3Ga4O9", "space_group": "P-1", "share_of_atoms": 0.235, "formation_energy_eV_per_atom": -2.548, "structure_is_from": "the Materials Project"}, {"formula": "SrCu2O4", "space_group": "I4_1/a", "share_of_atoms": 0.206, "formation_energy_eV_per_atom": -1.467, "structure_is_by_analogy": true}, {"formula": "SrCuO2", "space_group": "Cmcm", "share_of_atoms": 0.176, "formation_energy_eV_per_atom": -1.941, "structure_is_from": "the Materials Project"}, {"formula": "CaCu3O4", "space_group": "Pm-3n", "share_of_atoms": 0.047, "formation_energy_eV_per_atom": -1.402, "structure_is_from": "the Materials Project"}], "energy_above_that_mixture_meV_per_atom": 15}, "structure": {"cell": {"a": 29.497, "b": 5.39, "c": 5.332}, "sites": [["Sr", "8c", 0.172, 0.0117, 0], ["Ca", "8c", 0.0556, 0.5011, 0.4988], ["Cu", "4a", 0, 0, 0.4989], ["Cu", "8c", 0.1117, 0.5001, 0.9982], ["Ga", "4b", 0.25, 0.5707, 0.0448], ["O", "4b", 0.25, 0.6112, 0.3973], ["O", "8c", 0.0005, 0.75, 0.2489], ["O", "8c", 0.105, 0.2487, 0.7493], ["O", "8c", 0.1072, 0.75, 0.7481], ["O", "8c", 0.192, 0.0362, 0.4802]], "relaxed_in": "r²SCAN", "before_relaxation": {"source": "a calculated one from the Materials Project", "space_group": "Ima2", "cell": {"a": 29.851, "b": 5.479, "c": 5.388}, "sites": [["Sr", "8c", 0.1726, 0.0146, 0], ["Ca", "8c", 0.056, 0.5014, 0.4946], ["Cu", "4a", 0, 0, 0.4933], ["Cu", "8c", 0.1138, 0.5002, 0.9958], ["Ga", "4b", 0.25, 0.5708, 0.0449], ["O", "4b", 0.25, 0.6146, 0.3961], ["O", "8c", 0.0008, 0.7494, 0.2425], ["O", "8c", 0.1054, 0.2486, 0.7479], ["O", "8c", 0.1085, 0.7484, 0.7452], ["O", "8c", 0.1928, 0.0433, 0.4782]]}}, "notes_on_the_results": {"notes": ["Through its 9 O, Sr shares faces with 4 Sr, 1 Ca and 4 Cu, edges with 2 Ga, and corners with 5 Sr, 4 Ca and 2 Ga. Through its 8 O, Ca shares faces with 1 Sr and 1 Ca, edges with 4 Ca and 8 Cu, and corners with 4 Sr and 4 Ca. Through its 4 O, Cu1 shares edges with 8 Ca, and corners with 4 Cu (Cu–O–Cu 179°). Through its 5 O, Cu2 shares faces with 4 Sr, edges with 4 Ca, and corners with 4 Cu (Cu–O–Cu 168 to 172°) and 1 Ga. Through its 4 O, Ga shares edges with 4 Sr, and corners with 4 Sr, 2 Cu and 2 Ga (Ga–O–Ga 121°).", "The formation energy is relative to fcc Sr (ferromagnetic in r²SCAN, unlike the real metal; the moments lower that metal by about 8 meV per Sr atom), fcc Ca, fcc Cu, α-Ga and O₂ molecules.", "The magnetic order is undecided, since the lowest states are too close to rank with confidence."]}, "run_times": {"relaxation_and_ground_state": ["The learned potential PET-MAD, first guess at the structure, which DFT may not use (34 atoms): 18 s on 4 vCPUs (AMD EPYC).", "r²SCAN single point (34 atoms, 25 k-points, spin-polarised): 64 s on 4 vCPUs (AMD EPYC).", "r²SCAN single point, 24 runs: from 18 s (34 atoms, 80 k-points, light settings) to 2.5 min (34 atoms, 200 k-points, spin-polarised) on 16 vCPUs (AMD EPYC), summing to 27 min.", "r²SCAN relaxation (34 atoms, 96 k-points, spin-polarised, 6 steps): 96 s on 16 vCPUs (AMD EPYC).", "r²SCAN single point with band energies (34 atoms, 200 k-points, bands at 172 k-points, spin-polarised): 4.8 min on 16 vCPUs (AMD EPYC).", "Together these used 9.0 vCPU-hours."]}}